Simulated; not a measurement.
{"formula": "WO3", "space_group": "Pbcn", "property": "point defect", "of": {"defect": "O vacancy", "site": ["O", "8d", 0.2181, 0.4948, 0.0122]}, "method": {"name": "r²SCAN supercell at one k-point, searched from several starting structures in PBEsol, corrected for its size, and set against HSE06's band edges", "program": "VASP 6.6.1, with our DFT code for the band edges and the permittivity, and pydefect 0.10.1 for the correction", "known_error": "Seven anion vacancies' levels were 0.6 eV from measured ones on average; formation energies were 0.5 eV off for Schottky and Frenkel pairs, nearly all in halides, and a like calculation of neutral oxygen vacancies was 0.8 eV off."}, "notes": ["In such a compound of W, HSE06's gap may be too wide as well as too narrow, and the levels' depths err with it. The edges' error also passes into the formation energies of charged states, and of those with a shallow or localised carrier.", "The remaining notes are on the crystal's structure and ground state.", "A measured crystal that otherwise matches it is reported with a distortion to a lower symmetry, which the calculated one lacks.", "The gap in r²SCAN is typically 20 to 30% too narrow, by our tests."], "caution": "Some of these results are doubtful; see the notes after them.", "structure": {"cell": {"a": 7.338, "b": 7.769, "c": 7.58}, "sites": [["W", "8d", 0.2482, 0.2181, 0.0279], ["O", "8d", 0.0004, 0.2206, 0.9655], ["O", "8d", 0.2144, 0.2424, 0.2594], ["O", "8d", 0.2181, 0.4948, 0.0122]], "relaxed_in": "r²SCAN", "starting_structure": "a calculated one from the Materials Project"}, "values": {"host_band_gap_eV": 2.88, "stable_charges": [2, 1, 0], "further_charges_may_be_stable": true, "transition_levels": [{"charges": "+2/+1", "above_valence_band_eV": 2.86, "below_conduction_band_eV": 0.02, "kind": "shallow donor"}, {"charges": "+1/0", "above_valence_band_eV": 2.88, "below_conduction_band_eV": 0.0, "kind": "shallow donor"}], "formation_energy_with_fermi_level_at_valence_band_top_eV": {"+2": -4.25, "+1": -1.39, "0": 1.49}, "formation_energy_with_fermi_level_in_mid_gap_eV": -1.37, "growth_for_these_energies": {"favours_the_defect": "most", "chemical_potentials_from_elements_at_0_K_eV": {"O": -2.29}, "in_equilibrium_with": ["solid W₉O₂₆ (structure by analogy)"]}, "opposite_growth": {"chemical_potentials_from_elements_at_0_K_eV": {"O": -1.1}, "in_equilibrium_with": ["O₂ gas at 1000 K and 1 bar"], "adds_to_formation_energy_eV": 1.19}}, "ground_state": {"method": "r²SCAN", "program": "our DFT code", "energy_above_hull_meV_per_atom": 0, "magnetic_order": "none"}, "notes_on_the_results": {"notes": ["Charges from +2 to 0 were calculated, in a supercell of 64 atoms whose images lie 10.5 Å apart. There, at one mean-value k-point, away from Γ, VASP relaxed eight defect structures with PBEsol, and then, with r²SCAN, the best at each charge that the defect held. A relaxation stops, often at its first step in the second functional, once it is predicted to gain under 4 meV more in the first or 8 meV in the second, and that gain is counted. One that runs out of steps may have up to 50 meV left. The size correction (after Kumagai and Oba) uses a static permittivity of 11 to over 200 by axis. Of three sites it is on the one that is lowest at a charge of +2, by 0.28 and 1.03 eV in PBEsol. Its other charges were started only there, and on another site its levels may differ.", "Aligned by the mean electrostatic potential, HSE06's valence-band top lies 0.68 eV below r²SCAN's, and its conduction-band bottom 0.30 eV above r²SCAN's, whose gap is 1.90 eV with the supercell's settings. These values leave out spin–orbit coupling, which narrows the ground state's gap by 0.07 eV. Unless it is said below, a deep level stays put while those edges move, so its depth changes by that edge's shift.", "The level (+2/+1) is shallow: no deeper state of its electron was found by a search that began in PBEsol, and a hydrogen-like model with a calculated band mass of 0.42 free-electron masses binds it by roughly 0.017 eV. The level (+1/0) is shallow: no deeper state of its electron was found by a search that began in PBEsol, and a hydrogen-like model with a calculated band mass of 0.42 free-electron masses binds it by under 0.01 eV.", "At a charge of +2, its nearest W (at first 1.76 Å away) moves about 0.55 Å outwards.", "No run was made at a negative charge, since the search stops where PBEsol shows no level of the defect's own for more electrons, so such a state isn't ruled out.", "O₂ is taken as no richer than at 1000 K and 1 bar, and all else is at 0 K. With the Fermi level less than 2.13 eV above the valence-band top its energy is below zero, so it would form until it had pushed the Fermi level back."]}, "run_times": {"this_property": ["Our DFT code, HSE06 single point (32 atoms, 3×3×3 k-mesh): 70 s on 16 vCPUs (AMD EPYC).", "Our DFT code, r²SCAN single point with band energies (32 atoms, 54 k-points, bands at 4 k-points): 9 s on 16 vCPUs (AMD EPYC).", "Our DFT code, r²SCAN DFPT Γ-point phonons, permittivity and Born charges with their ground state (32 atoms, 36 k-points, further k-points of its own for the field's response): 3.5 min on 16 vCPUs (AMD EPYC).", "Our DFT code, r²SCAN DFPT Γ-point phonons with their ground state (32 atoms, 128 k-points): 3.9 min on 16 vCPUs (AMD EPYC).", "pydefect, finite-size charge corrections, 10 runs: 2 to 4 s each on 4 vCPUs (AMD EPYC), summing to 28 s.", "Its runs, timed or not, include those on the perfect crystal, and any on an element, but not those behind its hull of competing phases."]}}